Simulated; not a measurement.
{"formula": "LaPrO2Br2", "space_group": "P4mm", "property": "effective masses", "method": {"name": "r²SCAN+rVV10 without spin–orbit coupling or phonons, as the bare bands' conductivity masses, averaged over each edge's carriers at 300 K", "program": "Our DFT code and BoltzTraP2 26.3.1", "known_error": "We have no test with 4f electrons in the core, and in our tests against HSE06 with spin–orbit coupling, r²SCAN's mean masses were 8% off for the electrons of 12 semiconductors and 13% off for the holes of nine, which were mostly too light."}, "notes": ["A carrier's mass is the harmonic mean over directions.", "The distance to the next band is the least at one k-point, among the states within 0.1 eV of the edge.", "Real 4f levels, which are left out, can lie within the gap, and then take the place of a band edge.", "The remaining notes are on the crystal's structure and ground state.", "Pr is calculated as trivalent, with its 4f electrons held in the core, so their moment and levels are left out. Its PAW file is pslibrary's, regenerated with an added f projector that was set by agreement with VASP.", "Pr's filled 4f level can really lie above the anions' bands, and narrow the gap greatly.", "The gap in r²SCAN+rVV10 is usually too narrow, unless a real 4f level lies inside it."], "caution": "The crystal's structure or ground state is in some doubt; see the notes after the results.", "values": {"electron_mass_mₑ": 0.72, "electron_masses_by_direction_mₑ": {"in the ab plane": 0.58, "along c": 1.4}, "electron_density_of_states_mass_mₑ": 0.75, "effective_density_of_conduction_states_at_300_K_per_cm3": 1.6e+19, "conduction_bottom_at": "Γ", "distance_to_the_next_conduction_band_eV": 0.62, "hole_mass_mₑ": 1.4, "hole_masses_by_direction_mₑ": {"in the ab plane": 1.4, "along c": 1.4}, "hole_density_of_states_mass_mₑ": 2.5, "effective_density_of_valence_states_at_300_K_per_cm3": 9.8e+19, "valence_top_at": "Γ", "distance_to_the_next_valence_band_eV": 0.0}, "structure": {"cell": {"a": 4.127, "c": 7.379}, "sites": [["La", "1a", 0, 0, 0], ["Pr", "1b", 0.5, 0.5, 0.3226], ["O", "2c", 0.5, 0, 0.1611], ["Br", "1a", 0, 0, 0.5211], ["Br", "1b", 0.5, 0.5, 0.7941]], "relaxed_in": "r²SCAN+rVV10", "starting_structure": "a calculated one from the Open Quantum Materials Database"}, "ground_state": {"method": "r²SCAN+rVV10", "program": "our DFT code", "energy_above_hull_meV_per_atom": 0, "magnetic_order_without_4f_moments": "none"}, "notes_on_the_results": {"notes": ["Two bands meet at the valence top, to within 5 meV.", "The remaining notes are on the crystal's structure and ground state.", "The crystal's strongest bonds, judged by their lengths, formed layers before its relaxation, and now form a three-dimensional network."]}, "run_times": {"this_property": ["Our DFT code, r²SCAN+rVV10 single point with band energies, 3 runs (6 atoms, 64 k-points): from 10 s (bands at 50 k-points) to 20 s (bands at 172 k-points) on 4 vCPUs (Intel Xeon), summing to 44 s.", "Our DFT code, r²SCAN+rVV10 single point with band energies, 3 runs (6 atoms, 64 k-points): from 7 s (bands at 256 k-points) to 18 s (bands at 320 k-points) on 16 vCPUs (Intel Xeon), summing to 42 s.", "BoltzTraP2, band interpolation and Boltzmann transport (6 atoms, 4 bands, 526 irreducible k-points): 20 s on 4 vCPUs (AMD EPYC).", "Together these used 15 vCPU-minutes."]}}